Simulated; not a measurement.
{"formula": "CaSc4O6", "space_group": "Cmcm", "property": "relaxed structure and formation energy", "method": {"name": "r²SCAN", "program": "dft", "known_error": "On oxides and halides in our tests, it missed measured formation enthalpies by 0.07 eV per atom and volumes by 1% on average. Its competing phases and elements may have used any of our builds. Put on one zero, their energies agreed within 0.13 meV per atom in nine of ten, but about one magnetic run in fifty ended in another state."}, "notes": ["A learned potential took the relaxation's first steps, and DFT finished it. No distortion of lower symmetry was looked for, except any that an order of spins or orbitals brings, so the crystal may be unstable against one.", "The hull is built from a list of measured and predicted phases of these elements, in the same method. Most of those were relaxed by a learned potential and then loosely by DFT, which in a few left the potential's cell as it was.", "In our tests the cohesive energies of 22 transition metals missed by 0.4 eV per atom on average, and a compound carries its elements' errors in proportion.", "The states at the Fermi level are averaged over about 0.1 eV.", "A label such as Sc1 counts that element's sites, in the structure's order.", "The formation energy is relative to fcc Ca, hcp Sc (ferromagnetic in r²SCAN, unlike the real metal; the moments lower that metal by about 40 meV per Sc atom) and O₂ molecules.", "Our list of phases has no other structure of this formula, so none was compared."], "structure": {"cell": {"a": 3.111, "b": 10.363, "c": 15.836}, "sites": [["Ca", "4c", 0, 0.1535, 0.25], ["Sc", "8f", 0, 0.0996, 0.6347], ["Sc", "8f", 0, 0.3634, 0.5438], ["O", "4a", 0, 0, 0], ["O", "4c", 0, 0.8162, 0.25], ["O", "8f", 0, 0.273, 0.0854], ["O", "8f", 0, 0.4627, 0.6586]], "relaxed_in": "r²SCAN", "before_relaxation": {"source": "a calculated one from the Alexandria database", "space_group": "Cmcm", "cell": {"a": 3.133, "b": 10.449, "c": 15.981}, "sites": [["Ca", "4c", 0, 0.1533, 0.25], ["Sc", "8f", 0, 0.0999, 0.6347], ["Sc", "8f", 0, 0.3635, 0.5439], ["O", "4a", 0, 0, 0], ["O", "4c", 0, 0.816, 0.25], ["O", "8f", 0, 0.2726, 0.0854], ["O", "8f", 0, 0.4631, 0.6586]]}}, "values": {"formation_energy_eV_per_atom": -3.468, "energy_above_hull_meV_per_atom": 50, "cohesive_energy_eV_per_atom": 6.67, "band_gap_eV": 0.0, "states_at_fermi_level_per_eV_per_atom": 0.32, "unenhanced_sommerfeld_coefficient_mJ_per_K2_per_mol_of_atoms": 0.75, "density_g_per_cm3": 4.11, "volume_Å3_per_atom": 11.6, "magnetic_order": "none", "dimensions_of_bonding": 3, "is_polar": false, "nearest_neighbours_Å": {"Sc–O": 2.02, "Ca–O": 2.29}, "neighbours": {"Ca": "8 O (2 at 2.29, 4 at 2.44 and 2 at 2.89 Å)", "Sc1 and Sc2": "6 O at 2.02 to 2.37 Å [ScO₆ octahedron, uneven bonds, angles 83 to 97°]", "O1": "6 Sc (4 at 2.21 and 2 at 2.37 Å)", "O2": "2 Sc at 2.02 Å (129° apart) and 2 Ca at 2.29 Å", "O3": "5 Sc (2 at 2.18, 2 at 2.20 and 1 at 2.25 Å) and 1 Ca at 2.89 Å", "O4": "3 Sc (1 at 2.09 and 2 at 2.14 Å) and 2 Ca at 2.44 Å"}, "shortest_distances_of_other_pairs_Å": {"Sc–Sc": 3.09, "Ca–Ca": 3.11, "Ca–Sc": 3.2}, "lowest_mixture_of_other_formulas": [{"formula": "CaSc2O4", "space_group": "Pnma", "share_of_atoms": 0.636, "formation_energy_eV_per_atom": -3.692, "structure_is_from": "the Materials Project"}, {"formula": "Sc2O3", "space_group": "Ia-3", "share_of_atoms": 0.303, "formation_energy_eV_per_atom": -3.857, "structure_is_from": "the Materials Project"}, {"formula": "Sc", "share_of_atoms": 0.061}], "energy_above_that_mixture_meV_per_atom": 50}, "notes_on_the_results": {"notes": ["Through its 8 O, Ca shares faces with 2 Ca, edges with 10 Sc, and corners with 6 Sc. Through its 6 O, Sc1 shares edges with 3 Ca and 7 Sc, and corners with 2 Ca and 4 Sc (Sc–O–Sc 129 to 180°). Through its 6 O, Sc2 shares edges with 2 Ca and 10 Sc, and corners with 1 Ca and 4 Sc (Sc–O–Sc 176 to 180°).", "The relaxed crystal is itself among the listed phases, one from Alexandria.", "No lower state came from starting with parallel or opposed spins."]}, "run_times": {"relaxation_and_ground_state": ["The learned potential PET-MAD, first guess at the structure, which DFT may not use (22 atoms): 14 s on 4 vCPUs (Intel Xeon).", "r²SCAN single point, 7 runs (22 atoms): from 19 s (80 k-points, light settings) to 47 s (80 k-points, spin-polarised, light settings) on 4 vCPUs (AMD EPYC), summing to 3.2 min.", "r²SCAN single point, 5 runs: from 10 s (22 atoms, 80 k-points, spin-polarised, light settings) to 41 s (44 atoms, 40 k-points, spin-polarised, light settings) on 16 vCPUs (AMD EPYC), summing to 2.2 min.", "r²SCAN relaxation, 2 runs (22 atoms): 17 s (160 k-points, 5 steps) and 32 s (384 k-points, 6 steps) on 16 vCPUs (AMD EPYC).", "r²SCAN single point with band energies (22 atoms, 216 k-points, bands at 188 k-points): 27 s on 16 vCPUs (AMD EPYC).", "Together these used 69 vCPU-minutes."]}}